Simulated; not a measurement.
{"formula": "BaMg5As4", "space_group": "P-3m1", "property": "lattice thermal conductivity", "of": {"temperature_K": 600}, "method": {"name": "the phonons' Boltzmann equation with three-phonon, four-phonon and isotope scattering, and wave-like tunnelling between branches, on forces from r²SCAN", "program": "The DFT code, phono3py 4.13 and FourPhonon 1.3, with our own scripts for the force constants", "known_error": "In our tests near 300 K, some in PBEsol, crystals that were too anharmonic for this method or had imaginary modes came out at 0.3 to 4 times the measured value."}, "notes": ["Ba and Mg are ordered here on sites with like surroundings, over which a real sample may mix them at random. The conductivity is the ordered model's. Scattering by disorder is left out, so the disordered alloy's may be several times lower, above all where it mixes unlike masses.", "An element's sites are numbered in the order in which the structure lists them.", "Wavevectors q are in the reciprocal axes of the conventional cell.", "The remaining notes are on the crystal's structure and ground state.", "The gap in r²SCAN is typically 20 to 30% too narrow, by our tests."], "caution": "Some of these results are doubtful; see the notes after them.", "values": {"conductivity_W_per_m_K": null}, "structure": {"cell": {"a": 4.373, "c": 14.499}, "sites": [["Ba", "1a", 0, 0, 0], ["Mg", "1b", 0, 0, 0.5], ["Mg", "2d", "1/3", "2/3", 0.2051], ["Mg", "2d", "1/3", "2/3", 0.6627], ["As", "2d", "1/3", "2/3", 0.3931], ["As", "2d", "1/3", "2/3", 0.8507]], "relaxed_in": "r²SCAN", "starting_structure": "a calculated one, made by putting other elements into a structure from the Materials Project or the Crystallography Open Database and relaxing it with the learned potential PET-OMat"}, "ground_state": {"method": "r²SCAN", "program": "dft", "energy_above_hull_meV_per_atom": 27, "magnetic_order": "none"}, "notes_on_the_results": {"notes": ["The conductivity isn't settled, since at 600 K the calculated widths of its phonons are on average 10.4% of their frequencies, and we trust this perturbation theory only up to 8%. Without four-phonon scattering, whose calculated rates are unsure once they are so high, the mean width would be 5.7%. The fitted force constants give no imaginary phonon.", "The solution itself came to 0.78 W/(m K), as a mean over directions. That and the figures below may be far off, and count as no values. In our tests, crystals that were too anharmonic mostly came out at 0.4 to 0.9 times their measured conductivities, but CuI at 4 times. The force constants were fitted to the forces in 96 randomly displaced supercells, with Born charges found by perturbation theory with r²SCAN.", "By direction, the solution came to 0.77 W/(m K) in the plane of a and b, and 0.79 along c.", "The heat capacity is 1.70 MJ/(m³ K). In displacements as large as classical thermal motion's, the cubic forces are 29% of the harmonic ones. The strongest bonds set that figure, which says little of a loosely held atom. Over all the modes, most of which carry little heat, the phonons' widths are on average 10.4% of their frequencies, and would be 5.7% without four-phonon scattering. Four-phonon collisions make 26% of the scattering of those that carry the heat.", "Half of the heat is carried by phonons below 62 cm⁻¹, and nine tenths below 193, in a spectrum that reaches 332. Half is carried by free paths of over 3.0 nm, in modes that hold 1.6% of the heat capacity. Half is carried by phonons that are faster than 2.2 km/s, and half by those that live longer than 1.4 ps. These medians follow whichever modes still carry the heat, so more scattering can raise them.", "By frequency, in steps of 25 cm⁻¹ from zero, the shares of the heat are 21, 19, 20, 12, 9, 6, 3, 0, 2 and 3%, with 5% above 250. By branch, counted from the lowest at each wavevector, the first 6 carry 13, 21, 18, 6, 6 and 5%, and the other 24 together 32%.", "These are the 8 modes with the largest shares of the heat on this mesh of 845 wavevectors, each with its number of equivalent wavevectors, its frequency, speed and lifetime, and their joint share: branch 2 at q = (1/13, 0, 1/5), ×6, 25 cm⁻¹, 2.9 km/s, 26 ps, 7.9%; branch 1 at q = (1/13, 0, 1/5), ×6, 24 cm⁻¹, 2.8 km/s, 18 ps, 5.3%; branch 3 at q = (1/13, 0, 0), ×6, 33 cm⁻¹, 4.8 km/s, 4.2 ps, 4.5%; branch 3 at q = (0, 0, 1/5), ×2, 23 cm⁻¹, 5.0 km/s, 13 ps, 3.3%; branch 2 at q = (0, 1/13, 2/5), ×6, 34 cm⁻¹, 2.9 km/s, 10 ps, 2.5%; branch 3 at q = (0, 1/13, 1/5), ×6, 40 cm⁻¹, 4.2 km/s, 2.4 ps, 1.6%; branch 2 at q = (1/13, 1/13, 0), ×6, 35 cm⁻¹, 2.7 km/s, 5.7 ps, 1.3%; branch 5 at q = (0, 1/13, 2/5), ×6, 59 cm⁻¹, 4.1 km/s, 2.5 ps, 1.2%. The modes nearest Γ also stand for the longer waves that the mesh misses, so their shares, and those of the lowest frequencies, depend on the mesh. The four-phonon rates are sampled at random, so the lifetime and share of a mode that is scattered mostly that way can be far off.", "It would be 33% higher without four-phonon scattering, the same with one isotope of each element, and the same by relaxation times, which treat every collision as resisting the flow. Tunnelling between modes gives 32% of it, or 0.25 W/(m K), which is left out of the shares of the heat above. Our own correction for the longest sound waves, which phono3py's mesh samples poorly, gives 7% of the conductivity. In grains of 100 nm, whose walls scatter every phonon, it is 0.72 W/(m K), or 92% as much. That includes 0.25 W/(m K) of tunnelling, which was calculated again with the walls' scattering added to the modes' widths. Of the heat in those grains, tunnelling aside, half is carried below 70 cm⁻¹ and nine tenths below 219, and the lowest three branches carry 46%. Tunnelling isn't calculated again for the mean values without four-phonon scattering and with one isotope of each element, but is held at 0.25 W/(m K).", "By the fitted force constants, the lowest optical mode at Γ is 60 cm⁻¹, moving the atoms mostly perpendicular to c, with 77% of its kinetic energy on As (45% on As1 and 31% on As2) and 23% on Mg (12% on Mg3 and 11% on Mg2); and the lowest mode of the waves that double the cell, at A, is 27 cm⁻¹, moving the atoms mostly perpendicular to c, with 48% of its kinetic energy on As (33% on As2 and 15% on As1), 38% on Ba and 14% on Mg. Under 40 cm⁻¹ the fit can be off by tens of cm⁻¹, and can hide a weak instability. A mode can be low because its atoms are heavy, so these shares needn't show which atom is held most loosely.", "At 600 K its phonons are strongly damped. Heat then also shifts their frequencies, which is left out, and can change the value by a third or more.", "A separate calculation of its harmonic spectrum, by frozen waves, found no imaginary mode at its own wavevectors."]}, "run_times": {"this_property": ["Drawing of randomly displaced supercells: 1 s on 4 vCPUs (AMD EPYC).", "r²SCAN single point, 90 runs: from 7 s (40 atoms, 2×2×2 k-mesh) to 33 s (50 atoms, 24 k-points) on 16 vCPUs, summing to 19 min.", "r²SCAN single point, 10 runs (50 atoms, 4 k-points): 20 to 27 s each on 4 vCPUs (AMD EPYC), summing to 4.0 min.", "r²SCAN DFPT permittivity and Born charges with their ground state (10 atoms, 72 k-points, 300-point k-mesh for the density and further k-points of its own for the field's response): 36 s on 16 vCPUs (AMD EPYC).", "phono3py and FourPhonon, phonon Boltzmann transport with three-phonon scattering and randomly sampled four-phonon processes, after a fit of force constants to given forces (10 atoms, 845 three-phonon q-points): 4.1 min on 16 vCPUs (AMD EPYC).", "Together these used 6.5 vCPU-hours."]}}